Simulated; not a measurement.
{"formula": "Ni2TiIn", "space_group": "Fm-3m", "property": "a structure, formation energy and energy above competing phases from up to four learned potentials", "method": {"name": "a look by learned potentials, starting from the crystal as relaxed in r²SCAN", "program": "UPET 0.3.1; MACE 0.3.16; ASE 3.30", "run_in": "the learned potential PET-OMATPES", "as_run": ["Learned potentials relaxed the crystal again, with its symmetry kept, so the structure and all values here come from their relaxations and not from DFT's. They give no moments and no gap. This is PET-OMATPES's structure."], "in_general": "Up to four learned potentials, and not DFT, relax the crystal, its elements and its likeliest competing phases: PET-MAD 1.6 and PET-OMATPES, which learned r²SCAN, and PET-OMat and MACE-MPA-0, which learned PBE. The first that suits it gives the values. None has dispersion or tells magnetic orders apart. For nine in ten dense, nonmagnetic crystals, volume was within 1% of r²SCAN's, and energy above competing phases within 25 meV per atom. ASE relaxes each structure, and our own scripts compare their energies. A gas is taken as a solid, with a fixed correction to r²SCAN's gas in the potentials that learned that functional."}, "notes": ["potential | learned from | space group | volume (Å³ per atom) | formation energy (eV per atom) | height above the lowest mixture (meV per atom) | height above the formula's lowest other listed structure (meV per atom)", "Fixed settings of the potentials' relaxations of a crystal and its competing phases, unless a run says otherwise: BFGS moves the atoms and the cell together, in steps of up to 0.15 Å, until the forces are under 0.003 eV/Å or ten energies in a row lie within 0.04 meV per atom. It stops after 300 steps, or fewer in a cell of over 20 atoms, and has then settled only if its energy moved by under 2 meV per atom in the last fifth of those steps."], "structure": {"cell": {"a": 6.067}, "sites": [["Ni", "8c", 0.25, 0.25, 0.25], ["Ti", "4a", 0, 0, 0], ["In", "4b", 0.5, 0.5, 0.5]], "relaxed_in": "r²SCAN", "starting_structure": "a calculated one from the Materials Project"}, "values": {"volume_in_a_learned_potential_at_its_own_relaxed_structure_in_Å³_per_atom": 13.96, "formation_energy_in_a_learned_potential_at_its_own_relaxed_structures_in_eV_per_atom": -0.362, "energy_above_competing_phases_in_a_learned_potential_at_its_own_relaxed_structures_in_meV_per_atom": 26}, "notes_on_the_results": {"notes": ["Learned potentials relaxed the crystal again, with its symmetry kept, so the structure and all values here come from their relaxations and not from DFT's. They give no moments and no gap. This is PET-OMATPES's structure.", "Relaxed Ni₂TiIn: space group Fm-3m, 4 atoms in the primitive cell, 13.96 Å³ per atom, 8.33 g/cm³", "{\"group\": \"Fm-3m\", \"cell\": {\"a\": 6.067}, \"sites\": [[\"Ni\", \"8c\", 0.25, 0.25, 0.25], [\"Ti\", \"4a\", 0, 0, 0], [\"In\", \"4b\", 0.5, 0.5, 0.5]]}", "Neighbours: Ni has 4 In at 2.63 Å, 4 Ti at 2.63 Å and 6 Ni at 3.03 Å. Ti has 8 Ni at 2.63 Å and 6 In at 3.03 Å. In has 8 Ni at 2.63 Å and 6 Ti at 3.03 Å.", "PET-OMATPES | r²SCAN | Fm-3m | 13.96 | −0.362 | 26 | −13", "PET-OMat | PBE | Fm-3m | 14.31 | −0.346 | 23 | −23", "MACE-MPA-0 | PBE | Fm-3m | 14.38 | −0.339 | 27 | −13", "Each potential's energies are on its own scale. It relaxed the elements too, and the listed phases that were likeliest to compete: 13 compounds of other formulas and one other structure of this formula. In PET-OMATPES the energy above these competing phases is 26 meV per atom, which is the height above the mixture.", "PET-MAD is left out, since it learned from calculations without spin. Given the above, the following numbers count as no result, and can be far off. PET-MAD gave a volume of 13.94 Å³ per atom, a formation energy of −0.435 eV per atom, a height of 21 meV per atom above the lowest mixture and a height of −26 meV per atom above the formula's lowest other listed structure.", "In PET-OMATPES, the lowest mixture is 64% TiNi₃ (space group P6_3/mmc), 31% Ti₂In₅ (from the Materials Project, space group P4/mbm) and 4% Ni₂In₃ (from the Materials Project, space group P-3m1), by atoms. In PET-OMat and MACE-MPA-0, it is 40% Ti₂Ni₂In (from the Materials Project, space group P4_2/mnm), 35% TiNi₃ (space group P6_3/mmc) and 24% Ni₃In₇ (from the Materials Project, space group Im-3m), by atoms. In PET-MAD, it is 45% Ti₂Ni₂In (from the Materials Project, space group P4_2/mnm), 29% TiNi₃ (space group P6_3/mmc) and 27% Ni₂In₃ (from the Materials Project, space group P-3m1), by atoms. In each potential, the formula's lowest other listed structure is Ni₂TiIn (from the Materials Project, space group P4/mmm).", "Relaxing the crystal took 3 steps in PET-OMATPES (from PET-OMat's result), 3 steps in PET-OMat and 3 steps in MACE-MPA-0."]}, "run_times": {"this_calculation": ["The learned potentials MACE-MPA-0, PET-MAD, PET-OMat and PET-OMATPES, relaxation in each, 20 runs: from 16 s (4 atoms) to 49 s (40 atoms) on 4 vCPUs, summing to 8.8 min."]}}